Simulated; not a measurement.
{"formula": "CsLi2LaI6", "space_group": "R-3", "property": "relaxed structure and formation energy", "method": {"name": "r²SCAN+rVV10", "program": "our DFT code"}, "notes": ["A learned potential took the relaxation's first steps, and DFT finished it. No distortion of lower symmetry was looked for, except any that an order of spins or orbitals brings, so the crystal may be unstable against one.", "The values with spin–orbit coupling rest on a further run, with no atom moved. All the others leave it out. In our tests on six compounds, our DFT code and VASP differed by 0.01 eV per atom on average in the coupling's effect on the formation energy.", "The hull is built from a list of measured and predicted phases of these elements, in the same method. Most of those were relaxed by a learned potential and then loosely by DFT, which in a few left the potential's cell as it was.", "The formation energy is relative to bcc Cs, bcc Li, double hcp La and solid I₂.", "Our list of phases has no other structure of this formula, so none was compared.", "The gap of a halide in r²SCAN+rVV10 is typically 25 to 35% too narrow, by our tests.", "With spin–orbit coupling a gap in r²SCAN+rVV10 is usually too narrow, so it needn't be nearer the real one than the gap without."], "structure": {"cell": {"a": 7.612, "c": 27.587}, "sites": [["Cs", "3a", 0, 0, 0], ["Li", "6c", 0, 0, 0.1673], ["La", "3b", 0, 0, 0.5], ["I", "18f", 0.0052, 0.3492, 0.4369]], "relaxed_in": "r²SCAN+rVV10", "before_relaxation": {"source": "a calculated one from the Alexandria database", "space_group": "R-3", "cell": {"a": 7.702, "c": 28.259}, "sites": [["Cs", "3a", 0, 0, 0], ["Li", "6c", 0, 0, 0.1678], ["La", "3b", 0, 0, 0.5], ["I", "18f", 0.0028, 0.3464, 0.4384]]}}, "values": {"formation_energy_eV_per_atom": -1.571, "energy_above_hull_meV_per_atom": 50, "cohesive_energy_eV_per_atom": 3.27, "band_gap_eV": 3.62, "gap_is_direct": true, "least_direct_gap_eV": 3.62, "density_g_per_cm3": 3.77, "volume_Å3_per_atom": 46.15, "magnetic_order": "none", "formation_energy_with_spin_orbit_eV_per_atom": -1.556, "band_gap_with_spin_orbit_eV": 3.23, "least_direct_gap_with_spin_orbit_eV": 3.23, "dimensions_of_bonding": 3, "is_polar": false, "nearest_neighbours_Å": {"Li–I": 3.0, "La–I": 3.16, "Cs–I": 3.81}, "neighbours": {"Cs": "6 I at 3.81 Å", "Li": "6 I (3 at 3.00 and 3 at 3.07 Å) [LiI₆ octahedron]", "La": "6 I at 3.16 Å [LaI₆ octahedron]", "I": "2 Li at 3.00 and 3.07 Å, 1 La at 3.16 Å and 1 Cs at 3.81 Å"}, "lowest_mixture_of_other_formulas": [{"formula": "LiI", "space_group": "Fm-3m", "share_of_atoms": 0.4, "formation_energy_eV_per_atom": -1.365, "structure_is_from": "the Materials Project"}, {"formula": "Cs3LaI6", "space_group": "P4_2/m", "share_of_atoms": 0.333, "formation_energy_eV_per_atom": -1.806, "structure_is_from": "the Materials Project"}, {"formula": "LaI3", "space_group": "Cmcm", "share_of_atoms": 0.267, "formation_energy_eV_per_atom": -1.773, "structure_is_from": "the Materials Project"}], "energy_above_that_mixture_meV_per_atom": 50}, "notes_on_the_results": {"notes": ["Through its 6 I, Li shares edges with 3 Li and 3 La. Through its 6 I, La shares edges with 6 Li. That count leaves out Cs.", "No moments survive from a start with parallel spins.", "The band gap is direct, at Γ. The conduction bands are as low at the zone-boundary point k = (0, 0.5, 1), to within 0.01 eV. Here k is in the reciprocal axes of the conventional cell."], "on_the_method": {"known_error": "On compounds with a large volume per atom in our tests, it missed measured formation enthalpies by 0.06 eV per atom and volumes by 1.7% on average. Its competing phases and elements may have used any of our builds. Put on one zero, their energies agreed within 0.13 meV per atom in nine of ten, but about one magnetic run in fifty ended in another state."}}, "run_times": {"relaxation_and_ground_state": ["The learned potential PET-MAD, first guess at the structure, which DFT may not use (10 atoms): 12 s on 4 vCPUs (Intel Xeon).", "Our DFT code, r²SCAN+rVV10 single point, 2 runs (10 atoms): 8 s (16 k-points) and 30 s (25 k-points, spin-polarised) on 4 vCPUs (Intel Xeon).", "Our DFT code, r²SCAN+rVV10 relaxation, 2 runs (10 atoms): 10 s (25 k-points, 6 steps) and 10 s (100 k-points, 2 steps) on 16 vCPUs (Intel Xeon).", "Our DFT code, r²SCAN+rVV10 single point with band energies, 2 runs (10 atoms, 25 k-points): 7 s (bands at 28 k-points) and 11 s (bands at 51 k-points) on 16 vCPUs (Intel Xeon).", "Our DFT code, r²SCAN+rVV10+SOC single point with band energies, 2 runs (10 atoms, 16 k-points): 10 s (with a search for the band edges over many further k-points) and 13 s (bands at 9 k-points) on 16 vCPUs (Intel Xeon).", "Together these used 20 vCPU-minutes."]}}